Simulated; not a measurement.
{"formula": "Y3MgNi8", "space_group": "R3m", "property": "electric field gradients and quadrupole couplings", "method": {"name": "r²SCAN", "program": "our DFT code", "known_error": "In our tests on 74 crystals, 83 quadrupole couplings of various elements lay typically 10% from the measured ones, and within 25% four times in five, though small ones can be far off."}, "notes": ["The gradients are for atoms at rest. Vzz is the tensor's principal value of largest size. A coupling is the size of eQVzz/h, for the isotope's tabulated quadrupole moment Q (Stone, IAEA, INDC(NDS)-0833, 2021). A site's number counts its element's sites in the structure's order.", "The gradient at Ni1, Ni2, Ni3 and Ni4 is less sure than the known error says. In our repeats of gradients over 0.3 × 10²¹ V/m² that passed our other checks, our DFT code's and VASP's sizes differed by over a quarter at 17 of 48 sites of Ni and 12 of 44 of Ir, against 4% of all others."], "structure": {"cell": {"a": 4.968, "c": 24.441}, "sites": [["Y", "3a", 0, 0, 0], ["Y", "3a", 0, 0, 0.1278], ["Y", "3a", 0, 0, 0.5101], ["Mg", "3a", 0, 0, 0.632], ["Ni", "3a", 0, 0, 0.3164], ["Ni", "3a", 0, 0, 0.8169], ["Ni", "9b", 0.1678, 0.8322, 0.3995], ["Ni", "9b", 0.1681, 0.8319, 0.9012]], "relaxed_in": "r²SCAN", "starting_structure": "a calculated one from the Alexandria database"}, "values": {"sites": {"Y1": {"Vzz_1e21_V_per_m2": 1.84, "asymmetry": 0.0}, "Y2": {"Vzz_1e21_V_per_m2": -0.09, "asymmetry": 0.0}, "Y3": {"Vzz_1e21_V_per_m2": -0.64, "asymmetry": 0.0}, "Mg": {"Vzz_1e21_V_per_m2": -0.07, "asymmetry": 0.0, "Vzz_axis": "along c (towards a neighbouring Y)", "isotope": "25Mg", "quadrupole_coupling_size_MHz": 0.329, "highest_NQR_line_MHz": 0.099}, "Ni1": {"Vzz_1e21_V_per_m2": -2.17, "asymmetry": 0.0, "isotope": "61Ni", "quadrupole_coupling_size_MHz": 8.48, "highest_NQR_line_MHz": 4.24}, "Ni2": {"Vzz_1e21_V_per_m2": -3.88, "asymmetry": 0.0, "isotope": "61Ni", "quadrupole_coupling_size_MHz": 15.2, "highest_NQR_line_MHz": 7.59}, "Ni3": {"Vzz_1e21_V_per_m2": -3.41, "asymmetry": 0.49, "isotope": "61Ni", "quadrupole_coupling_size_MHz": 13.4, "highest_NQR_line_MHz": 6.94}, "Ni4": {"Vzz_1e21_V_per_m2": -3.17, "asymmetry": 0.33, "isotope": "61Ni", "quadrupole_coupling_size_MHz": 12.4, "highest_NQR_line_MHz": 6.32}}}, "ground_state": {"method": "r²SCAN", "program": "our DFT code", "energy_above_hull_meV_per_atom": 3, "magnetic_order": "none"}, "notes_on_the_results": {"notes": ["At Y1, Y2, Y3, Ni1, Ni2, Ni3 and Ni4, a coarser mesh of k-points may change the gradient by up to a quarter, or by 0.04 × 10²¹ V/m² where it is small."]}, "run_times": {"this_property": ["Our DFT code, r²SCAN single point with electric field gradients (12 atoms, 1,323 k-points): 27 s on 16 vCPUs (AMD EPYC).", "Our DFT code, r²SCAN single point with electric field gradients (12 atoms, 500 k-points): 52 s on 4 vCPUs (AMD EPYC).", "Together these used 11 vCPU-minutes."]}}